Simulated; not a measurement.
{"formula": "V2Pd5Pt4", "space_group": "P2/m", "property": "magnetic ground state among collinear orders", "method": {"name": "r²SCAN", "program": "dft", "known_error": "On metals of V to Ni other than oxides and halides in our tests, it told rightly whether a magnet has a net moment or is an antiferromagnet in 82 of 96, made strong magnets' net moments 14% too large on average, and gave moments to 13 of 22 that have no magnetic order. Its competing phases and elements may have used any of our builds. Put on one zero, their energies agreed within 0.13 meV per atom in nine of ten, but about one magnetic run in fifty ended in another state."}, "notes": ["The moments are spins alone, and a site's is that within a sphere whose radius is about 0.4 of its atom's shortest bond.", "A label such as Pd1 counts that element's sites, in the structure's order.", "The values with spin–orbit coupling rest on a further run, with no atom moved and the spins started along c. All the others leave it out.", "Plain r²SCAN's moments in the antiferromagnetic metals that we tested were about right where the measured ones are large, but 1 to 2 μB too high where those are about 2 μB or less. Plain r²SCAN also gives moments, small or large, to many metals that have no magnetic order."], "caution": "Some of these results are doubtful; see the notes after them.", "values": {"magnetic_order": "antiferromagnetic", "kind_of_order_is_decided_in_this_method": true, "net_moment_μB_per_formula_unit": 0.0, "site_moments_μB": {"V": [0.89, -0.89], "Pd1": [0.03, -0.03], "Pd2": [0.03, -0.03], "Pd3": [0.03, -0.03]}, "with_spin_orbit": {"sizes_of_spin_moments_μB": {"V": 0.86}}, "without_it_on_the_same_k_points": {"sizes_of_spin_moments_μB": {"V": 0.9}}, "list_of_orders": [{"order": "spins opposed in none of the V–V pairs at 2.64 Å, all at 2.71 Å, all at 6.50 Å and none at 6.53 Å", "energy_meV_per_magnetic_atom": -27}, {"order": "spins opposed in none of the V–V pairs at 2.64 Å, all at 2.71 Å, none at 6.50 Å and all at 6.53 Å", "energy_meV_per_magnetic_atom": -26}, {"order": "spins opposed in none of the V–V pairs at 2.64 Å, all at 2.71 Å, none at 6.50 Å and none at 6.53 Å", "energy_meV_per_magnetic_atom": -25}, {"order": "the ground state's order (spins opposed in all of the V–V pairs at 2.64 Å, all at 2.71 Å, all at 6.50 Å and none at 6.53 Å)", "energy_meV_per_magnetic_atom": -25}, {"order": "no moments", "energy_meV_per_magnetic_atom": 0}]}, "structure": {"cell": {"a": 6.864, "b": 2.718, "c": 8.887, "beta": 93.79}, "sites": [["V", "2m", 0.4276, 0, 0.3578], ["Pd", "1a", 0, 0, 0], ["Pd", "2m", 0.0558, 0, 0.3088], ["Pd", "2m", 0.3243, 0, 0.8412], ["Pt", "2n", 0.2505, 0.5, 0.5628], ["Pt", "2n", 0.3192, 0.5, 0.1204]], "relaxed_in": "r²SCAN", "starting_structure": "a calculated one from the Alexandria database"}, "ground_state": {"method": "r²SCAN", "program": "dft", "energy_above_hull_meV_per_atom": 79}, "notes_on_the_results": {"notes": ["By their coarse meshes of k-points, the list's energies can be several meV off.", "Spins are opposed in all of the V–V pairs at 2.65 Å and in all at 2.72 Å. The spins form (1 1 −2) layers 0.9 to 1.3 Å apart, two up and two down. Only some starts reach its moments, and DFT often gives such a metal moments that the real one lacks, so this one's may not be real.", "This is the lowest state found from 19 collinear starts. The list's distances and energies, per V, are from rougher runs with fewer k-points, on the structure relaxed from parallel spins. With the two compared states relaxed and with the full k-points, this state lies 31 meV per V below the state without moments. The order that is lowest in the list ends 0.2 meV per V above this one. The list leaves out further states, from −23 up."]}}